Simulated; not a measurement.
{"formula": "Sr2CdO2Br2", "space_group": "C2/m", "property": "spin–orbit splittings at the band edges", "method": {"name": "r²SCAN with spin–orbit coupling", "program": "dft", "known_error": "In our tests on 11 semiconductors with no atom heavier than tellurium, r²SCAN's split-off energies were typically 5% under the measured ones (in Carrier and Wei, arXiv:cond-mat/0403409), while its gaps are usually too narrow, and its spin splittings have had only one test against measurement (Sakano et al., arXiv:1205.3005)."}, "notes": ["The bands, and so the gap, were made self-consistent with spin–orbit coupling, with no atom moved.", "The crystal has an inversion, which with time reversal keeps every level twofold, so no band's spins are split.", "Coordinates of k are in the reciprocal axes of the conventional cell.", "The remaining notes are on the crystal's structure and ground state.", "The gap in r²SCAN is typically 20 to 30% too narrow, by our tests."], "values": {"r²SCAN_gap_without_the_coupling_eV": 3.69, "r²SCAN_gap_with_the_coupling_eV": 3.68, "valence_top_at": "near k = (0.81, 0.01, −0.72)", "conduction_bottom_at": "Γ", "valence_spin_splitting_meV": 0, "valence_spin_splitting_coefficient_α_eV_Å": 0, "conduction_spin_splitting_meV": 0, "conduction_spin_splitting_coefficient_α_eV_Å": 0}, "structure": {"cell": {"a": 12.226, "b": 4.031, "c": 7.83, "beta": 122.52}, "sites": [["Sr", "4i", 0.1966, 0, 0.7682], ["Cd", "2a", 0, 0, 0], ["O", "4i", 0.1857, 0, 0.0699], ["Br", "4i", 0.426, 0, 0.6449]], "relaxed_in": "r²SCAN", "starting_structure": "a guess, made by putting other elements into another crystal's structure, and relaxing or resizing it with learned potentials"}, "ground_state": {"method": "r²SCAN", "program": "dft", "energy_above_hull_meV_per_atom": 0, "magnetic_order": "none"}, "notes_on_the_results": {"notes": ["Without the coupling, neither edge is a threefold level that lies clear of the other bands, so no split-off energy is given."]}, "run_times": {"this_property": ["r²SCAN+SOC single point with band energies (7 atoms, 60 k-points, with a search for the band edges over many further k-points): 8 s on 16 vCPUs (Intel Xeon)."]}}